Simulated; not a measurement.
{"formula": "Ba2AgUO6", "space_group": "C2/m", "property": "orbital make-up of the electronic states", "method": {"name": "r²SCAN, with Löwdin's projections of the states", "program": "our DFT code", "known_error": "In our tests on 61 crystals, our DFT code and VASP agreed within 0.05 eV on a centre and 1 point on a share nine times in ten, but another choice of orbitals often changes a share by 10 to 60% of itself, and typically moves a centre by 0.1 eV, or by 0.3 for an early metal's d and 0.7 for a metal's p."}, "notes": ["Our DFT code projects the states on free atoms' orbitals, made orthogonal by Löwdin's method, and our own script averages over energy, so counts and shares are approximate.", "A shell's centre is the mean energy of the middle 80% of its filled states, over all its element's atoms, and its marks are the means around their 10% and 90% points. Its count includes its share of the bonds, so a formally empty shell has one too.", "What a shell has below the lowest energy that is counted, as in the 2s bands of N, O and F, is left out, so its count can be short.", "Energies are from the valence-band top, and states are counted down to −12 eV, or −17 for Ba 5p. A shell may have gaps between its marks, so its centre is a mean and needn't be a level. Weight in a distant band can pull a mark far out, and the centre too.", "In reality the 5f states of U are much changed by spin–orbit coupling and by correlation, which are left out, so their figures are only a rough guide.", "The shares of the highest filled and the lowest empty state are means over any states that are degenerate with them. Those within 0.3 eV can differ, since a flatter band nearby can outweigh that state.", "The rest of the states lies in shells that aren't named, such as most elements' outer s, or in no orbital, as between the atoms. Most metals' empty p shells aren't projected on, so their neighbours' counts and shares take in part of that weight.", "The empty d shell of Ba is projected on for the shares, and not for the counts.", "The d shells of Ba and U are wide enough to take in part of the neighbours' states, so their weight in the filled states can be too high.", "These states are calculated without spin–orbit coupling, which would split Ba 5p.", "The remaining notes are on the crystal's structure and ground state.", "r²SCAN can choose the wrong magnetic order, or give one to a crystal that really has none."], "caution": "The crystal's structure or ground state is in some doubt; see the notes after the results.", "values": {"filled_shells": {"Ag 4d": {"electrons_per_atom": 9.4, "centre_eV": -3.33, "lower_mark_eV": -4.9, "upper_mark_eV": -1.2}, "Ba 5p": {"electrons_per_atom": 5.9, "centre_eV": -11.61, "lower_mark_eV": -11.8, "upper_mark_eV": -10.8}, "U 6d": {"electrons_per_atom": 1.8, "centre_eV": -3.9, "lower_mark_eV": -6.9, "upper_mark_eV": -2.8}, "U 5f": {"electrons_per_atom": 2.5, "centre_eV": -2.57, "lower_mark_eV": -3.8, "upper_mark_eV": -0.9}, "O 2p": {"electrons_per_atom": 4.9, "centre_eV": -2.75, "lower_mark_eV": -4.6, "upper_mark_eV": -1.2}}, "shares_within_0.3_eV_of_the_valence_band_top_percent": {"O 2p": 50, "Ag 4d": 30, "U 5f": 11, "U 6d": 1, "Ba 5d": 1, "the rest": 7}, "shares_within_0.3_eV_of_the_conduction_band_bottom_percent": {"O 2p": 39, "Ag 4d": 36, "U 5f": 16, "U 6d": 1, "the rest": 7}, "shares_of_the_highest_filled_state_percent": {"O 2p": 54, "Ag 4d": 27, "U 5f": 10, "U 6d": 1, "Ba 5d": 1, "the rest": 8}, "shares_of_the_lowest_empty_state_percent": {"Ag 4d": 38, "O 2p": 35, "U 5f": 20, "U 6d": 1, "Ba 5d": 1, "the rest": 6}}, "structure": {"cell": {"a": 10.867, "b": 5.898, "c": 6.018, "beta": 122.76}, "sites": [["Ag", "2a", 0, 0, 0], ["Ba", "4i", 0.2538, 0, 0.7692], ["U", "2d", 0, 0.5, 0.5], ["O", "4i", 0.2859, 0, 0.3609], ["O", "8j", 0.0425, 0.2536, 0.7879]], "relaxed_in": "r²SCAN", "starting_structure": "a calculated one from the Alexandria database"}, "ground_state": {"method": "r²SCAN", "program": "our DFT code", "energy_above_hull_meV_per_atom": 29, "magnetic_order": "antiferromagnetic"}, "notes_on_the_results": {"notes": ["The highest energy at which Ba 5p holds most of the states is −11.34 eV, and the next band begins 5.60 eV above that.", "The remaining notes are on the crystal's structure and ground state.", "Without a U, the gap in r²SCAN of a compound with moments on an open d shell can be several times too narrow."]}, "run_times": {"this_property": ["Our DFT code, r²SCAN single point with density of states, 2 runs (20 atoms, 108 k-points, 660-point k-mesh for the density of states, spin-polarised): 2.0 to 3.6 min each on 16 vCPUs (Intel Xeon).", "Of these, the runs added for the analysis of the shells (methods run: r²SCAN) used 32 vCPU-minutes.", "Of these, the runs added for the analysis of the band edges (methods run: r²SCAN) used 58 vCPU-minutes.", "A calculation may also rest on runs that weren't added for it."]}}